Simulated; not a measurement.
{"formula": "Mn3Ni2", "space_group": "P4/mmm", "property": "electric field gradients and quadrupole couplings", "method": {"name": "r²SCAN", "program": "our DFT code", "known_error": "In our tests on 74 crystals, none a known magnet or with a U, 83 quadrupole couplings lay typically 10% from the measured ones, but small ones can be far off, and in four salts with nearly degenerate d orbitals Fe's Mössbauer splittings were mostly 1.6 to 3 times too large."}, "notes": ["The gradients are for atoms at rest. Vzz is the tensor's principal value of largest size. A coupling is the size of eQVzz/h, for the isotope's tabulated quadrupole moment Q (Stone, IAEA, INDC(NDS)-0833, 2021). A site's number counts its element's sites in the structure's order.", "The gradients are those of the magnetic state, whose order, uneven filling of the orbitals or slight distortion can give a site a gradient or an asymmetry that the structure's symmetry forbids. Where it makes a site's atoms differ, the largest is given. An NQR line leaves out the hyperfine field of that order, which would split it.", "The remaining notes are on the crystal's structure and ground state.", "r²SCAN can give a metal moments that are too large, or that the real one lacks, and can choose the wrong order.", "r²SCAN's large moments on Mn made several metals' volumes over 5% too large in our tests."], "caution": "Some of these results are doubtful; see the notes after them.", "structure": {"cell": {"a": 2.894, "c": 15.382}, "sites": [["Mn", "1a", 0, 0, 0], ["Mn", "1d", 0.5, 0.5, 0.5], ["Mn", "2g", 0, 0, 0.1921], ["Mn", "2g", 0, 0, 0.3862], ["Ni", "2h", 0.5, 0.5, 0.0957], ["Ni", "2h", 0.5, 0.5, 0.2881]], "relaxed_in": "r²SCAN", "starting_structure": "a guess, made by putting other elements into another crystal's structure, and relaxing or resizing it with learned potentials"}, "values": {"sites": {"Mn1": {"Vzz_1e21_V_per_m2": 0.22, "asymmetry": 0.0, "Vzz_axis": "along c", "isotope": "55Mn", "quadrupole_coupling_size_MHz": 1.72, "highest_NQR_line_MHz": 0.515}, "Mn2": {"Vzz_1e21_V_per_m2": 0.45, "asymmetry": 0.0, "Vzz_axis": "along c", "isotope": "55Mn", "quadrupole_coupling_size_MHz": 3.56, "highest_NQR_line_MHz": 1.07}, "Mn3": {"Vzz_1e21_V_per_m2": 0.36, "asymmetry": 0.0, "Vzz_axis": "along c", "isotope": "55Mn", "quadrupole_coupling_size_MHz": 2.84, "highest_NQR_line_MHz": 0.852}, "Mn4": {"Vzz_1e21_V_per_m2": -0.73, "asymmetry": 0.0, "Vzz_axis": "along c", "isotope": "55Mn", "quadrupole_coupling_size_MHz": 5.85, "highest_NQR_line_MHz": 1.76}, "Ni1": {"Vzz_1e21_V_per_m2": -0.67, "asymmetry": 0.0, "isotope": "61Ni", "quadrupole_coupling_size_MHz": 2.62, "highest_NQR_line_MHz": 1.31}, "Ni2": {"Vzz_1e21_V_per_m2": -2.62, "asymmetry": 0.0, "isotope": "61Ni", "quadrupole_coupling_size_MHz": 10.3, "highest_NQR_line_MHz": 5.14}}}, "ground_state": {"method": "r²SCAN", "program": "our DFT code", "energy_above_hull_meV_per_atom": 0, "magnetic_order": "ferrimagnetic"}, "notes_on_the_results": {"notes": ["At Mn1, a coarser mesh of k-points changes the gradient by 9%.", "At Mn2, a coarser mesh of k-points changes the gradient by 6%.", "By Löwdin's projections, Mn2's d orbitals hold 5.59 electrons, and dxy + dx²−y² − (dxz + dyz)/2 − dz² is −0.02, with z along the axis of Vzz; Mn3's d orbitals hold 5.65 electrons, and dxy + dx²−y² − (dxz + dyz)/2 − dz² is +0.01, with z along the axis of Vzz; Mn4's d orbitals hold 5.60 electrons, and dxy + dx²−y² − (dxz + dyz)/2 − dz² is −0.01, with z along the axis of Vzz. These counts move charge from anions to cations, so they compare only between sites with like neighbours, and to about 0.03 electron. A positive imbalance makes Vzz more positive, but uneven p orbitals, which aren't counted, often outweigh it.", "The gradient at Ni1 and Ni2 is less sure than the known error says. In our repeats of gradients over 0.3 × 10²¹ V/m² that passed our other checks, our DFT code's and VASP's sizes differed by over a quarter at 17 of 48 sites of Ni and 12 of 44 of Ir, against 4% of all others.", "At Ni1 and Ni2, a coarser mesh of k-points may change the gradient by up to a quarter, or by 0.04 × 10²¹ V/m² where it is small."]}, "run_times": {"this_property": ["Our DFT code, r²SCAN single point with electric field gradients, 2 runs (10 atoms, spin-polarised): 24 s (1,452 k-points) and 1.7 min (3,136 k-points) on 16 vCPUs (AMD EPYC).", "Our DFT code, r²SCAN single point (10 atoms, 676 k-points, spin-polarised): 55 s on 4 vCPUs (AMD EPYC).", "Together these used 37 vCPU-minutes."]}}